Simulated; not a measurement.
{"material": "amorphous SiO₂/largely crystalline HfO₂ with an oxide layer of 50% B and 50% Sc", "family": "dipole layers between amorphous silica and largely crystalline hafnia", "design": {"dopant": "B", "codopant": "Sc", "share": 50}, "added_cations_1e14_per_cm2": {"B": 3.63, "Sc": 3.63}, "method": "Learned potentials made this structure. NEP89 quenched the two films, and PET-MAD relaxed them, and then, with every mass set to 25 u, melted the middle of the stack at 5000 K, held it at 3200 K for 4.5 ps, cooled it to 1400 K in 9 ps and then to 100 K, and relaxed it. r²SCAN at 500 eV (PAW, Γ point, dipole correction) then relaxed it for up to 12 steps, towards 0.12 eV/Å. Atoms tagged 0 stayed where the potentials put them, and those tagged 2 moved as one body. The undoped stacks' and crystalline oxides' values were calculated beforehand in the DFT code, with the same PAW files. A threshold shift is the vacuum step of a blank, which is the same stack with a layer of HfO₂, less this stack's.", "check_against_measurements": "This method missed its check: for six elements, differences between mean shifts were 0.32 V off, where 0.25 was allowed and predicting no change gives 0.44. That supports a large change's direction, and not its size. The other quantities are unchecked. No measured shift was compared for B. Measured with Sc alone, in other stacks: −0.05 V for a whole film of its oxide, with fixed charge taken out (Adachi et al., ECS Transactions 11(4), 157, 2007).", "limits": "There is no silicon channel, gate metal or fixed charge, and the layer was put at the interface by hand. The potentials have no explicit long-range electrostatics. PET-MAD's energies favour large dipoles more than r²SCAN's do, so it probably exaggerates differences between layers. The slab's free faces can set its gap. The melt's height is fixed by an assumed volume for each oxide, which the added thickness mostly repeats.", "note": "This is one small glass. Its step scatters from glass to glass by 0.6 to 1.2 V, depending on the layer, so only the mean of many is a prediction. A state's shares are as the DFT code divides it among the atoms, and another division would give other shares.", "zero_of_the_shifts": "The blank only adds HfO₂ to HfO₂, which should shift nothing, yet its vacuum step lies 0.26 ± 0.05 V from that of the stack with no layer, for an unknown cause. So the zero of these shifts is unsure by about that much, and those from the blank were mostly more negative than the measured ones. This layer's mean shift is negative from the blank and positive from the stack with no layer, so the calculation doesn't show which way it moves a threshold.", "threshold_shift_of_all_cells_V": {"mean": -0.208, "standard_error": 0.075, "cells": 126, "mean_from_the_stack_with_no_layer": 0.061}, "r2SCAN": {"vacuum_step_hafnia_less_silica_eV": 0.094, "slab_gap_eV": 2.796, "highest_filled_state_shares": {"O": 0.94, "Si": 0.0, "Hf": 0.03, "B": 0.02, "Sc": 0.01}, "lowest_empty_state_shares": {"O": 0.53, "Si": 0.46, "Hf": 0.0, "B": 0.0, "Sc": 0.0}, "threshold_shift_V": -0.89, "largest_force_left_eV_per_angstrom": 0.114, "dopants": {"B": {"effective_coordination_number": 2.96, "oxygen_bond_angstrom": 1.373, "share_of_its_oxygens_on_Si": 0.18, "share_of_its_oxygens_on_Hf": 0.64}, "Sc": {"effective_coordination_number": 4.2, "oxygen_bond_angstrom": 2.027, "share_of_its_oxygens_on_Si": 0.35, "share_of_its_oxygens_on_Hf": 0.71}}, "Si_O_Si_bridges": 43, "oxygens_on_one_Si": 9, "O_O_bonds": 0}, "structure_from_the_learned_potentials": {"cell_angstrom": [10.5, 10.5, 29.0], "elements": "O Si O O Si O O O Si O O O Si Si O O Si O O Si Si Si O O O O O O O Si Si O O Si O Si Si O Si O O O O O O O Si O O Si O Si O Si O Si O O O Si O O O Si O O Si Si O O O O O O Hf O O Hf O Hf O Hf O O Hf O O O O O O Hf O O Hf Hf O O Hf O Hf O O O O O O Hf Hf Hf O Hf O Hf Hf O Hf O O O O Hf O O O Hf Hf O O Hf O O O Hf O O Hf O O O Hf O O O B O O Sc O Sc O O B O B Sc O Sc O O O O B O", "tags": "11101001111001111000000001101101110011010000100011111010011010010000101122212222121121212211212111112211211111222112112211221221122212111222122111111111111111111111", "positions_angstrom": [[1.235, 8.858, 13.036], [7.531, 7.628, 12.396], [6.054, 6.235, 9.288], [5.727, 4.44, 7.523], [4.951, 8.546, 11.569], [9.86, 3.636, 6.123], [4.069, 10.345, 7.862], [5.922, 7.525, 12.375], [1.797, 10.243, 13.779], [6.813, 3.796, 9.842], [6.735, 4.217, 14.147], [3.89, 1.062, 5.519], [5.192, 7.603, 6.307], [5.942, 0.947, 11.089], [0.857, 4.81, 10.214], [3.22, 5.814, 9.417], [1.604, 6.113, 9.601], [2.062, 2.992, 5.872], [9.553, 6.292, 6.281], [6.739, 4.906, 8.68], [4.602, 10.347, 6.316], [10.162, 10.208, 6.749], [0.714, 2.523, 8.059], [4.682, 3.587, 5.435], [3.867, 2.398, 7.778], [9.167, 4.822, 14.907], [9.158, 9.314, 15.082], [0.279, 1.008, 5.952], [8.77, 2.072, 9.138], [8.184, 8.348, 9.389], [3.622, 2.554, 6.158], [1.524, 7.397, 10.644], [4.833, 1.544, 12.094], [7.753, 5.442, 14.386], [6.201, 0.14, 6.484], [4.479, 6.776, 9.151], [2.101, 7.729, 12.229], [0.456, 2.079, 10.514], [4.22, 1.172, 8.804], [3.198, 1.188, 10.083], [7.399, 4.626, 5.547], [4.439, 8.884, 5.609], [8.222, 4.952, 7.994], [5.248, 6.187, 5.512], [5.679, 1.199, 9.49], [1.017, 6.368, 7.988], [5.783, 4.693, 5.93], [9.318, 7.638, 8.617], [2.958, 3.273, 11.874], [0.207, 3.621, 11.155], [3.52, 8.596, 12.249], [3.226, 1.724, 11.673], [8.177, 8.991, 12.945], [8.778, 4.847, 6.447], [5.897, 9.853, 11.368], [7.301, 9.563, 6.986], [8.658, 9.953, 6.208], [2.294, 0.769, 12.598], [2.276, 6.315, 12.918], [10.303, 7.266, 7.372], [7.364, 1.679, 11.344], [10.142, 0.188, 8.303], [4.367, 7.405, 7.677], [8.005, 2.826, 10.365], [7.586, 9.566, 8.589], [0.325, 8.695, 6.718], [10.347, 1.604, 9.07], [0.586, 2.57, 6.444], [9.079, 3.778, 11.081], [6.732, 8.081, 6.584], [7.958, 7.796, 10.79], [4.59, 8.062, 10.08], [8.792, 9.468, 21.551], [5.292, 6.745, 21.75], [1.793, 8.219, 23.136], [7.441, 8.12, 19.591], [3.534, 1.824, 23.56], [0.039, 0.383, 22.03], [5.285, 4.216, 21.553], [0.039, 5.632, 22.036], [6.909, 6.557, 15.284], [5.294, 8.219, 23.14], [3.469, 3.275, 18.836], [4.943, 1.914, 16.379], [7.04, 0.381, 22.037], [3.64, 8.488, 19.758], [7.038, 1.821, 23.565], [5.044, 4.787, 17.399], [0.042, 9.514, 23.503], [1.79, 6.745, 21.748], [8.717, 7.103, 17.297], [5.196, 4.305, 19.325], [1.789, 1.495, 21.744], [4.001, 4.691, 14.978], [8.786, 2.968, 23.141], [8.746, 6.598, 19.152], [7.134, 5.414, 19.896], [3.116, 7.014, 16.562], [6.61, 1.27, 18.045], [7.589, 2.52, 16.621], [1.786, 2.967, 23.137], [7.045, 9.515, 23.513], [0.416, 0.369, 14.49], [10.269, 10.441, 16.774], [3.542, 7.075, 23.56], [3.586, 5.484, 20.004], [0.481, 2.934, 19.296], [1.848, 4.582, 19.338], [10.236, 3.17, 14.568], [3.412, 3.446, 16.512], [0.038, 1.82, 23.561], [3.54, 5.632, 22.035], [8.791, 6.746, 21.749], [1.669, 8.707, 19.474], [8.953, 3.322, 19.636], [8.789, 1.498, 21.747], [8.766, 9.788, 19.381], [10.31, 5.328, 19.917], [3.544, 9.517, 23.511], [0.043, 7.073, 23.564], [8.721, 4.193, 17.903], [0.605, 1.228, 18.06], [5.297, 9.466, 21.555], [5.29, 1.494, 21.751], [6.619, 2.815, 19.318], [8.793, 8.219, 23.137], [7.039, 5.63, 22.038], [4.971, 0.019, 18.209], [5.676, 7.843, 17.463], [3.539, 0.381, 22.034], [7.03, 4.263, 23.514], [1.796, 9.466, 21.55], [10.081, 8.154, 19.479], [5.286, 2.969, 23.139], [6.914, 0.13, 19.951], [0.169, 0.103, 19.881], [5.494, 8.918, 19.297], [8.78, 4.218, 21.556], [7.044, 7.071, 23.565], [1.786, 4.216, 21.554], [7.354, 8.274, 16.518], [0.032, 4.263, 23.51], [3.535, 4.266, 23.511], [2.028, 10.086, 18.148], [8.045, 9.384, 14.252], [7.642, 9.974, 17.61], [2.889, 10.104, 14.952], [6.84, 2.397, 14.727], [10.017, 2.673, 16.598], [4.874, 6.196, 16.05], [2.116, 4.952, 17.324], [2.221, 1.817, 17.009], [2.329, 6.364, 17.404], [8.631, 2.062, 14.147], [10.133, 10.24, 15.46], [2.578, 4.436, 13.467], [1.774, 3.398, 14.996], [3.468, 0.276, 16.734], [1.72, 6.827, 18.555], [8.135, 6.291, 13.003], [6.861, 9.511, 14.872], [0.525, 3.756, 12.718], [8.788, 3.136, 17.006], [8.844, 1.468, 18.778]]}, "structure_after_r2SCAN": {"cell_angstrom": [10.5, 10.5, 29.0], "elements": "O Si O O Si O O O Si O O O Si Si O O Si O O Si Si Si O O O O O O O Si Si O O Si O Si Si O Si O O O O O O O Si O O Si O Si O Si O Si O O O Si O O O Si O O Si Si O O O O O O Hf O O Hf O Hf O Hf O O Hf O O O O O O Hf O O Hf Hf O O Hf O Hf O O O O O O Hf Hf Hf O Hf O Hf Hf O Hf O O O O Hf O O O Hf Hf O O Hf O O O Hf O O Hf O O O Hf O O O B O O Sc O Sc O O B O B Sc O Sc O O O O B O", "tags": "11101001111001111000000001101101110011010000100011111010011010010000101122212222121121212211212111112211211111222112112211221221122212111222122111111111111111111111", "positions_angstrom": [[1.166, 8.941, 12.895], [7.486, 7.541, 12.318], [6.04, 6.223, 9.272], [5.727, 4.44, 7.523], [4.926, 8.552, 11.558], [9.86, 3.636, 6.123], [4.069, 10.345, 7.862], [5.87, 7.512, 12.363], [1.748, 10.288, 13.682], [6.799, 3.781, 9.821], [6.674, 4.148, 13.978], [3.89, 1.062, 5.519], [5.192, 7.603, 6.307], [5.93, 0.95, 11.078], [0.852, 4.814, 10.157], [3.22, 5.816, 9.408], [1.607, 6.123, 9.58], [2.062, 2.992, 5.872], [9.553, 6.292, 6.281], [6.739, 4.906, 8.68], [4.602, 10.347, 6.316], [10.162, 10.208, 6.749], [0.714, 2.523, 8.059], [4.682, 3.587, 5.435], [3.867, 2.398, 7.778], [9.107, 4.74, 14.777], [9.161, 9.32, 14.914], [0.279, 1.008, 5.952], [8.763, 2.054, 9.121], [8.166, 8.329, 9.37], [3.622, 2.554, 6.158], [1.509, 7.434, 10.57], [4.823, 1.571, 12.069], [7.699, 5.357, 14.248], [6.201, 0.14, 6.484], [4.479, 6.776, 9.151], [2.047, 7.785, 12.157], [0.45, 2.084, 10.502], [4.22, 1.172, 8.804], [3.195, 1.19, 10.064], [7.399, 4.626, 5.547], [4.439, 8.884, 5.609], [8.222, 4.952, 7.994], [5.248, 6.187, 5.512], [5.682, 1.201, 9.475], [1.017, 6.368, 7.988], [5.783, 4.693, 5.93], [9.318, 7.638, 8.617], [2.972, 3.329, 11.767], [0.197, 3.641, 11.099], [3.478, 8.636, 12.193], [3.221, 1.774, 11.637], [8.214, 8.89, 12.798], [8.778, 4.847, 6.447], [5.87, 9.862, 11.365], [7.301, 9.563, 6.986], [8.658, 9.953, 6.208], [2.257, 0.849, 12.543], [2.203, 6.374, 12.843], [10.303, 7.266, 7.372], [7.355, 1.674, 11.322], [10.142, 0.188, 8.303], [4.367, 7.405, 7.677], [7.994, 2.818, 10.343], [7.586, 9.566, 8.589], [0.325, 8.695, 6.718], [10.347, 1.604, 9.07], [0.586, 2.57, 6.444], [9.071, 3.79, 11.018], [6.732, 8.081, 6.584], [7.858, 7.679, 10.706], [4.601, 8.07, 10.06], [8.732, 9.459, 21.355], [5.233, 6.736, 21.554], [1.734, 8.21, 22.94], [7.384, 8.109, 19.396], [3.475, 1.814, 23.363], [-0.02, 0.374, 21.833], [5.226, 4.206, 21.357], [-0.02, 5.622, 21.84], [6.875, 6.518, 15.106], [5.235, 8.209, 22.944], [3.422, 3.271, 18.654], [4.905, 1.909, 16.173], [6.981, 0.372, 21.841], [3.587, 8.489, 19.547], [6.979, 1.812, 23.369], [5.0, 4.79, 17.228], [-0.017, 9.505, 23.307], [1.731, 6.735, 21.552], [8.671, 7.124, 17.107], [5.14, 4.307, 19.152], [1.73, 1.486, 21.548], [3.968, 4.703, 14.819], [8.727, 2.958, 22.944], [8.702, 6.601, 18.96], [7.098, 5.387, 19.698], [3.064, 7.02, 16.375], [6.561, 1.271, 17.874], [7.539, 2.505, 16.444], [1.727, 2.958, 22.941], [6.986, 9.505, 23.317], [0.387, 0.428, 14.412], [10.205, 10.418, 16.671], [3.482, 7.066, 23.363], [3.525, 5.485, 19.806], [0.409, 2.942, 19.128], [1.783, 4.579, 19.152], [10.207, 3.098, 14.451], [3.384, 3.437, 16.353], [-0.021, 1.811, 23.365], [3.481, 5.622, 21.838], [8.732, 6.736, 21.553], [1.614, 8.704, 19.286], [8.851, 3.325, 19.462], [8.73, 1.489, 21.551], [8.714, 9.783, 19.183], [10.254, 5.337, 19.722], [3.485, 9.508, 23.315], [-0.016, 7.063, 23.368], [8.658, 4.184, 17.714], [0.569, 1.25, 17.91], [5.238, 9.456, 21.358], [5.231, 1.485, 21.555], [6.55, 2.81, 19.147], [8.734, 8.209, 22.941], [6.98, 5.621, 21.842], [4.916, 0.035, 18.05], [5.625, 7.862, 17.25], [3.48, 0.372, 21.838], [6.97, 4.254, 23.318], [1.737, 9.457, 21.354], [10.024, 8.158, 19.287], [5.227, 2.96, 22.943], [6.858, 0.126, 19.756], [0.106, 0.106, 19.693], [5.445, 8.92, 19.107], [8.721, 4.208, 21.36], [6.985, 7.062, 23.369], [1.727, 4.207, 21.358], [7.31, 8.272, 16.322], [-0.027, 4.254, 23.314], [3.476, 4.257, 23.315], [1.984, 10.114, 17.996], [8.062, 9.372, 14.074], [7.564, 9.966, 17.415], [2.851, 10.073, 14.819], [6.788, 2.326, 14.568], [9.962, 2.643, 16.452], [4.829, 6.209, 15.894], [2.082, 4.951, 17.144], [2.185, 1.817, 16.848], [2.278, 6.364, 17.218], [8.599, 2.018, 13.988], [10.096, 10.248, 15.356], [2.539, 4.479, 13.38], [1.756, 3.378, 14.864], [3.422, 0.273, 16.602], [1.648, 6.834, 18.353], [8.085, 6.176, 12.851], [6.861, 9.532, 14.653], [0.515, 3.782, 12.647], [8.727, 3.125, 16.832], [8.767, 1.479, 18.603]]}, "run_times": ["melt and quench of 2 cells with the learned potential PET-MAD, 64 runs (164 atoms): 2,344 to 6,112 s each on 4 vCPUs (AMD EPYC, Intel Xeon).", "r²SCAN relaxation, 128 runs (164 atoms): 100 to 1,274 s each on 16 vCPUs (AMD EPYC, Intel Xeon).", "HSE06 single point, 4 runs (164 atoms): 484 to 896 s each on 16 vCPUs (AMD EPYC, Intel Xeon)."]}